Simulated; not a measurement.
{"formula": "WMnIr2", "space_group": "P4/mmm", "property": "optical response and colour of a metal", "method": {"name": "r²SCAN", "program": "dft", "known_error": "In our tests on 21 metals, its reflectance near 633 nm missed the measured one by 4 percentage points in the median, but by 19 to 28 in copper, TiN and AuAl₂, and in an earlier test by 38 in VN."}, "notes": ["The spectrum is that of independent particles, without local fields or spin–orbit coupling. The free electrons' damping isn't calculated, but taken as 0.1 eV. The transitions between bands are smeared by 0.1 eV, and their lifetimes, which would smooth peaks and dips, are left out.", "A reflectance is a flat surface's at normal incidence, and the colour is that of its mirror reflection in daylight. They and ε are means over polarisations. The film is free-standing and has that mean ε, and the sunlight is AM1.5G. The sphere is far smaller than the wavelength, and a value for a range is a mean over photon energy.", "These are the figures of the magnetic order that is given, and can change much with that order. The plasma energy and colour can be far off if the moments are false.", "The lowest plasmon is taken as the first energy at which ε₁ rises through zero with an ε₂ under 2, or under 5 if that zero is sharp.", "The remaining notes are on the crystal's structure and ground state.", "r²SCAN can give a metal moments that are too large, or that the real one lacks, and can choose the wrong order."], "values": {"unscreened_plasma_energy_of_free_electrons_eV": 5.74, "polarisation_of_plasmon_and_onset": "none, as they are those of the mean ε", "lowest_plasmon_eV": null, "interband_onset_eV": null, "reflectance_percent": {"450 nm": 63, "550 nm": 63, "633 nm": 61, "650 nm": 61}, "permittivity_at_633_nm": {"ε1": 15, "ε2": 40}, "interband_ε2": {"0.5 eV": 28, "0.75 eV": 31, "1 eV": 29, "1.25 eV": 28, "1.5 eV": 29, "2 eV": 40, "3 eV": 31, "5 eV": 11}, "colour_CIELAB": {"L*": 83, "a*": -1, "b*": 0, "C*": 1}, "sunlight_absorbed_by_an_opaque_piece_percent": 38, "daylight_through_a_10_nm_film_percent": 9, "width_of_hyperbolic_range_eV": 0.0, "absorption_of_a_small_sphere_in_water_um2_per_um3": {"400 to 700 nm": 6.8, "700 to 1350 nm": 3.5}, "mean_interband_ε2_from_800_to_2500_nm": 29}, "structure": {"cell": {"a": 3.857, "c": 3.782}, "sites": [["W", "1a", 0, 0, 0], ["Mn", "1c", 0.5, 0.5, 0], ["Ir", "2e", 0, 0.5, 0.5]], "relaxed_in": "r²SCAN", "starting_structure": "a calculated one from the Alexandria database"}, "ground_state": {"method": "r²SCAN", "program": "dft", "energy_above_hull_meV_per_atom": 122, "magnetic_order": "ferrimagnetic"}, "notes_on_the_results": {"notes": ["The free electrons' plasma energy is 5.74 eV (5.7 across c and 5.8 along c). The mean ε₁ first rises through zero at 1.01 eV, but with an ε₂ of 32 that is too damped to count as a plasmon. The mean ε has no plasmon up to 24 eV.", "Up to 8 eV, the mean ε₂ of the transitions between bands has a local peak of 43 at 2.2 eV. It is already over 1 at 0.3 eV, the lowest energy that is looked at, so no onset is given.", "The absorption of a small sphere of it in water has no strong, clear peak between 0.5 and 5 eV, but rises to 38 μm² per μm³ by 5 eV. The sphere's plasmon needs ε₁ near −3.5 and a small ε₂.", "From 2.33 eV to 2.69 eV, ε₁ is negative for one polarisation and positive for another, and that is the widest of several such stretches. But to count as hyperbolic it has to be larger in size than ε₂ in both, and no such range is 0.05 eV wide. Within that stretch it comes nearest at 2.40 eV, where ε is 3.5 + 40i across c and −1.9 + 38i along c."]}, "run_times": {"this_property": ["r²SCAN single point with independent-particle optics (4 atoms, 3,456 k-points, 72 bands, k·p interpolation between the k-points, spin-polarised): 3.0 min on 4 vCPUs (AMD EPYC)."]}}